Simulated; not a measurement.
{"formula": "MgNi2Ga2", "space_group": "P4/mbm", "property": "relaxed structure and formation energy", "method": {"name": "r²SCAN", "program": "dft", "known_error": "On alloys and other crystals with few anions or none in our tests, it missed measured formation enthalpies by 0.05 eV per atom and volumes by 1.5% on average. Its competing phases and elements may have used any of our builds. Put on one zero, their energies agreed within 0.13 meV per atom in nine of ten, but about one magnetic run in fifty ended in another state."}, "notes": ["A learned potential took the relaxation's first steps, and DFT finished it. No distortion of lower symmetry was looked for, except any that an order of spins or orbitals brings, so the crystal may be unstable against one.", "The hull is built from a list of measured and predicted phases of these elements, in the same method. Most of those were relaxed by a learned potential and then loosely by DFT, which in a few left the potential's cell as it was.", "In our tests the cohesive energies of 22 transition metals missed by 0.4 eV per atom on average, and a compound carries its elements' errors in proportion.", "The states at the Fermi level are averaged over about 0.1 eV.", "The formation energy is relative to hcp Mg, ferromagnetic fcc Ni and α-Ga.", "Our list of phases has no other structure of this formula, so none was compared."], "structure": {"cell": {"a": 6.849, "c": 2.873}, "sites": [["Mg", "2a", 0, 0, 0], ["Ni", "4g", 0.1404, 0.6404, 0], ["Ga", "4h", 0.3457, 0.8457, 0.5]], "relaxed_in": "r²SCAN", "before_relaxation": {"source": "a calculated one from the Alexandria database", "space_group": "P4/mbm", "cell": {"a": 6.901, "c": 2.94}, "sites": [["Mg", "2a", 0, 0, 0], ["Ni", "4g", 0.1407, 0.6407, 0], ["Ga", "4h", 0.3456, 0.8456, 0.5]]}}, "values": {"formation_energy_eV_per_atom": -0.321, "energy_above_hull_meV_per_atom": 70, "cohesive_energy_eV_per_atom": 3.66, "band_gap_eV": 0.0, "states_at_fermi_level_per_eV_per_atom": 0.28, "unenhanced_sommerfeld_coefficient_mJ_per_K2_per_mol_of_atoms": 0.66, "density_g_per_cm3": 6.93, "volume_Å3_per_atom": 13.47, "magnetic_order": "none", "dimensions_of_bonding": 3, "is_polar": false, "nearest_neighbours_Å": {"Ni–Ga": 2.45, "Mg–Ni": 2.64}, "neighbours": {"Mg": "4 Ni at 2.64 Å, 2 Mg at 2.87 Å and 8 Ga at 2.96 Å", "Ni": "6 Ga (2 at 2.45 and 4 at 2.48 Å), 2 Mg at 2.64 Å and 3 Ni (1 at 2.72 and 2 at 2.87 Å)", "Ga": "6 Ni (2 at 2.45 and 4 at 2.48 Å), 2 Ga at 2.87 Å and 4 Mg at 2.96 Å"}, "lowest_mixture_of_other_formulas": [{"formula": "MgNiGa", "space_group": "Cmcm", "share_of_atoms": 0.6, "formation_energy_eV_per_atom": -0.383, "structure_is_from": "our own calculations"}, {"formula": "NiGa", "space_group": "P6/mmm", "share_of_atoms": 0.4, "formation_energy_eV_per_atom": -0.402, "structure_is_by_analogy": true}], "energy_above_that_mixture_meV_per_atom": 70}, "notes_on_the_results": {"notes": ["The NiGa in the mixture lies 41 meV per atom below a measured form, which is in space group Pm-3m (COD 1523760).", "The relaxed crystal is itself among the listed phases, one from Alexandria.", "No lower state came from starting with parallel spins.", "Its electrons could fill whole bands, but these overlap the next by at least 1.67 eV."]}, "run_times": {"relaxation_and_ground_state": ["The learned potential PET-OMat, first guess at the structure, which DFT may not use (10 atoms): 12 s on 4 vCPUs (AMD EPYC).", "r²SCAN single point, 5 runs (10 atoms): from 11 s (252 k-points, light settings) to 22 s (600 k-points) on 4 vCPUs (Intel Xeon), summing to 74 s.", "r²SCAN relaxation (10 atoms, 288 k-points, 6 steps): 28 s on 4 vCPUs (Intel Xeon).", "r²SCAN single point with band energies (10 atoms, 350 k-points, bands at 178 k-points): 14 s on 16 vCPUs (Intel Xeon).", "Together these used 11 vCPU-minutes."]}}